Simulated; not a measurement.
{"defect": "a vacancy of O", "passivant": "F", "place": "1.1 Å into the amorphous Al₂SiO₅ from interface 2, the N face, (000-1), of GaN under Al₂SiO₅", "stack": "Al₂SiO₅ on GaN(0001)", "series": ["the passivants of one O vacancy (at O273, a vacancy of O) in a stack of Al₂SiO₅ on GaN(0001), by the passivant"], "model": "The clean cell has 275 atoms and is 11.5 × 11.5 Å in the plane. It repeats 13 Å of GaN and 11 Å of amorphous Al₂SiO₅, with no vacuum. The cell is a periodic stack of 13 Å of GaN(0001), at its own r²SCAN lattice in the plane, and 11 Å of amorphous Al₂SiO₅, of about 2.8 g/cm³. The channel's two faces have 14 Ga–O, 7 N–Al, 5 N–Si, 3 N–H and 1 Ga–H bonds. The film has just enough oxygen to close every shell. The learned potentials NEP89 and PET-MAD melted the film and cooled it over about 110 ps, with restraints that kept the faces' chosen bonds, the layers and a small dipole, and kept it from crystallising. It was chosen from several such quenches for a clean gap and a weak field in the channel, in r²SCAN. r²SCAN made and undid 12 defects in it, to let it settle, and relaxed its atoms and its period. A real interface has many local structures, and this is only one model.", "method": "Plane-wave PAW DFT in our DFT code, with waves that fade out about a cutoff of 510 eV and end at 561, the one k-point (¼, ¼, ¼) and 0.01 eV of Gaussian smearing. The meta-GGA r²SCAN and the screened hybrid HSE06 each relaxed all the atoms, at a fixed lattice. The learned potential PET-MAD, which knows no charge, relaxed 48 starts of the bare defect and 46 with the passivant, and proposed their forms. Rough neutral single points, and then the relaxed states' orbitals, suggested which charges could be stable with the Fermi level between about -0.9 and 4.8 eV on HSE06's scale below. No charge past ±4 was tried, nor past ±2 in a cell that differs from the clean one only by an O atom or an added H. r²SCAN relaxed the likeliest forms, and any that were built by rule, with the charge +2, +1, 0 or −1 when bare and +1 or 0 with the passivant. In each charge that the bare defect or the passivated one held, it also relaxed any new form among the lowest two that another learned potential found from those forms and 32 or more distortions. For the bare and the passivated defect that search had two rounds, whose starts and forms are counted together, repeats included. The second had more and other distortions, and handed up to twice as many forms to r²SCAN. HSE06 relaxed the lowest of them, and further starts. Each charge's lowest state was then solved again with a free spin and a search for lower electronic states. A charge counts only if it stays at the defect, and its periodic images are removed by this study's own solution of Komsa and Pasquarello's model for layered dielectrics. The single points are only of the charges that HSE06 holds. So small a cell can't show a shallow level. A layer's band edges are calculated apart, in the same functional on a k-mesh, and lined up by the potential at its inner atoms. They are the bulk material's, and lack a thin layer's confinement, though a monolayer's are those of the lone sheet. A crystal's have r²SCAN's shift from spin–orbit coupling, which nothing else has, and a glass's lie in the tails of its bands. No energy has vibrations or temperature.", "known_errors": "Against 10 measured activation energies of H₂'s reaction with dangling bonds and of the H's loss, with zero-point terms, HSE06 was 0.35 eV off on average (16% of their size). That missed our marks, but beat predicting no change between like cases. The others' mean misses were: HISS 0.36 eV (17%), r²SCAN 0.39 eV (18%). At the Si and Ge of a channel, its barriers counted from H₂ in the gas were on average 0.33 eV too low (21%), and its energies to free an H atom 0.48 eV too high (18%). Some of the measured barriers count from H₂ dissolved in the oxide, which could move that first error by 0.1 eV (6%) either way. Those are all in Si, SiGe, SiC or SiO₂, and no other material's, passivant's or step's energy was checked. r²SCAN's anharmonic X–H stretches were on average 2.6% from 12 measured ones, some of them on free surfaces. That failed our check, as it did no better between like cases than predicting no change. Against 10 measured levels of dangling bonds at Si and SiC under SiO₂, HSE06 was 0.58 eV off on average (28% of the gap). That failed our check, as it did no better between like cases than predicting no change. On Si its +1/0 levels were on average 0.31 eV too low (28%), and its 0/−1 levels 0.13 eV too high (12%). On SiC those of a C adatom over a second-layer C, which may not be the measured centre, were 2.01 eV too high (62%). On the hollow site, which was tried afterwards, its +1/0 level was 0.43 eV too low (13%), and its 0/−1 level 0.92 eV too high (28%). Against 46 measured levels of main-group defects in bulk crystals, placed in the middle of such stacks' channels, HSE06 gave a value for 43, and was 0.13 eV off on average (7% of the gap). That missed our marks, but beat predicting no change between like cases. Against 24 measured levels of transition metals placed likewise, HSE06 was 0.18 eV off on average (13% of the gap). That passed our check. Against 9 measured levels in insulators, which are less surely assigned, HSE06 gave a value for 7, and was 0.54 eV off on average (8% of the insulator's calculated gap), mostly too low. That missed our marks, but beat predicting no change between like cases. Against 36 measured valence offsets at insulators, HSE06 was 0.73 eV off on average (36% of their size), mostly too low. That missed our marks, but beat predicting no change between like cases. HSE06's isotropic hyperfine couplings were a median of 22% from 9 measured ones. That missed our marks, but beat predicting no change between like cases. A 4×4 k-mesh moved r²SCAN's formation energies of seven defects by up to 0.03 eV (about 1%) in a stack on Si that is 12 Å wide, and a Si vacancy's by 0.18 eV (about 5%) in one of 11 Å. The search for forms had one round unless the method says two, and it can miss a lower one, above all in a glass. After one round, a harder search put some charge over 0.1 eV lower in r²SCAN in 18 of 70 random defects, by 0.55 eV on average (19% of those formation energies) and up to 1.3. After two, a third round did so in 8 of 50 others, by 0.47 eV on average (23% of those formation energies) and up to 1.0. A state with fewer than two unpaired electrons had our DFT code's light search for lower electronic states, and its standard one lowered none of 180 such states. In 139 defects, VASP's r²SCAN levels on the same structures differed by 0.02 eV on average (0.8% of the first layer's HSE06 gap). In 73 cases drawn at random, a wider search from another seed found a passivated form over 0.1 eV lower in r²SCAN for 21, by up to 3.44 eV (74% of its binding energy). In 69 cases, VASP's r²SCAN binding energy on the same structures differed by 0.03 eV on average (0.5%).", "notes": ["The lone interstitial: In HSE06's charge −1 it brings the new bonds O191–Si205, Al208–F276, O217–Al222 and Al229–F276. Charge +1 is lower in part of the gap, with holes in a new bond between two of the stack's anions beside the F.", "Bare: No vacancy was annealed. An ionic glass can close up around an ionised one, so charge +2 may reach lower forms, which would raise its levels. In two bulk cells of amorphous IGZO, anneals gained 0.5 to 0.9 eV, though much of that may have been the glass's own ageing.", "Bare: The defect may have further levels in its own layer's wider gap, since a charge whose orbital lies in the bands of GaN can't be kept on it here.", "With the passivant: Other charges were tried only in r²SCAN, which gave none that HSE06 took up. This cell can't show a shallow level.", "With the passivant: The defect may have further levels in its own layer's wider gap, since a charge whose orbital lies in the bands of GaN can't be kept on it here."], "conventions": "Edges, levels and orbitals count from each functional's own valence edge of GaN, where that layer comes nearest to the bare defect, though a lone interstitial inside that layer counts from the edge at its own place. A built-in field makes that edge vary with depth, which moves any energy that changes the charge. A binding energy is what it takes to remove the passivant, and a reaction energy is negative where passivation gives energy off. An energy at an edge or at mid-gap has the Fermi level there in GaN, and each defect in its lowest held charge. Atoms keep their numbers in the clean stack, added ones follow those, and z runs across the layers. Each near atom is at its periodic image nearest the defect, so a bond may cross the cell's edge. An IAO charge is an atom's charge in our DFT code's intrinsic atomic orbitals.", "band_edges_eV": {"HSE06": {"GaN": {"valence": 0.0, "conduction": 3.21}, "amorphous Al₂SiO₅": {"valence": -0.93, "conduction": 4.78}}, "HISS": {"GaN": {"valence": 0.0, "conduction": 4.06}, "amorphous Al₂SiO₅": {"valence": -1.18, "conduction": 5.58}}, "TASK": {"GaN": {"valence": 0.0, "conduction": 3.11}, "amorphous Al₂SiO₅": {"valence": -0.75, "conduction": 5.77}}, "r²SCAN": {"GaN": {"valence": 0.0, "conduction": 2.36}, "amorphous Al₂SiO₅": {"valence": -0.69, "conduction": 3.92}}, "G₀W₀ from HSE06, in the bulk crystal, on HSE06's scale, with no like correction to the defect's levels": {"known_error": "G₀W₀'s edges aren't shown to be better than the hybrids'. It has no vertex terms or vibrations, its gap of Si is 1.41 eV, or 26% over the 1.12 measured at room temperature, and a start from r²SCAN made seven crystals' gaps 6 to 15% narrower.", "GaN": {"valence": -0.8, "conduction": 3.11}}}, "binding_energy_eV": {"against a free F atom": {"with both in charge +1": {"HSE06": 6.62, "HISS": 6.93, "r²SCAN": 6.86}, "at the valence edge": {"HSE06": 3.55, "HISS": 3.43, "r²SCAN": 4.44}, "at mid-gap": {"HSE06": 5.15, "HISS": 5.46, "r²SCAN": 5.62}, "at the conduction edge": {"HSE06": 5.24, "HISS": 5.07, "r²SCAN": 5.78}}, "against interstitial F, as found at one place 2.7 Å into the amorphous Al₂SiO₅": {"at the valence edge, with that as the fluoride ion": {"HSE06": 1.87}, "at mid-gap, with that as the fluoride ion": {"HSE06": 1.87}, "at the conduction edge, with that as the fluoride ion": {"HSE06": 0.34, "r²SCAN": 0.83}}}, "reaction_energy_at_mid-gap_eV": {"exchanging atoms with F₂ molecules": {"HSE06": -4.38, "HISS": -4.81, "r²SCAN": -4.77}, "from HF, giving off 1/2 H₂": {"HSE06": -1.47, "HISS": -1.77, "r²SCAN": -1.95}}, "effect on the gap of GaN": {"bare, it has a deep level in the gap; with the passivant, it has the charge +1 across the gap, as a fixed charge or an ionised donor": ["HSE06", "HISS", "r²SCAN"]}, "lowest_held_charges_as_the_Fermi_level_rises_through_that_gap": {"bare": {"HSE06": ["+2", "0"], "HISS": ["+2", "0"], "TASK": ["+2", "0"], "r²SCAN": ["+2", "0"]}, "passivated": {"HSE06": ["+1"], "HISS": ["+1"], "r²SCAN": ["+1"]}}, "charge_transition_levels_eV": {"bare": {"+2/+1, which are never the lowest together in HSE06": {"HSE06": 3.07, "HISS": 3.5, "TASK": 2.81, "r²SCAN": 2.43}, "+2/0": {"HSE06": 2.45, "HISS": 2.85, "TASK": 2.05}, "+1/0, which are never the lowest together in HSE06": {"HSE06": 1.83, "HISS": 2.19, "TASK": 1.3, "r²SCAN": 1.28}}, "passivated": "No deep level was found."}, "agreement_of_the_functionals": {"spread_of_the_binding_energy_at_mid-gap": "0.47 eV, or 9% of HSE06's binding energy", "all_give_the_reaction_with_the_elements_one_sign": true, "all_give_one_effect_on_the_gap": true}, "bare_at_mid-gap_in_HSE06": [{"charge": "+2", "net_spin_moment_mu_B": 0, "atoms": [{"atom": "Si269", "bonds_angstrom": {"O180": 1.576, "O210": 1.618, "O239": 1.717, "N4": 1.778}, "bond_angles_degrees": [91.5, 103.9, 105.5, 107.6, 109.3, 131.5], "iao_charge": 1.69, "iao_charge_in_the_clean_stack": 1.7}, {"atom": "Al177", "bonds_angstrom": {"O264": 1.733, "O242": 1.776, "O190": 1.865, "N8": 1.931}, "bond_angles_degrees": [96.0, 96.3, 97.3, 98.0, 136.2, 142.4], "iao_charge": 1.27, "iao_charge_in_the_clean_stack": 1.27}, {"atom": "Al220", "bonds_angstrom": {"O204": 1.754, "O186": 1.77, "N9": 1.948, "O242": 2.016, "O236": 2.048}, "iao_charge": 1.27, "iao_charge_in_the_clean_stack": 1.25}, {"atom": "Al178", "bonds_angstrom": {"O219": 1.762, "O218": 1.809, "O216": 1.861, "O185": 1.903}, "bond_angles_degrees": [87.0, 99.2, 100.2, 113.2, 118.3, 134.8], "iao_charge": 1.37, "iao_charge_in_the_clean_stack": 1.35}, {"atom": "O241", "bonds_angstrom": {"Si209": 1.623, "Al176": 1.757}, "bond_angles_degrees": [116.1], "iao_charge": -0.91, "iao_charge_in_the_clean_stack": -0.88}, {"atom": "O219", "bonds_angstrom": {"Al261": 1.686, "Al178": 1.762}, "bond_angles_degrees": [134.2], "iao_charge": -0.92, "iao_charge_in_the_clean_stack": -0.91}, {"atom": "Al222", "bonds_angstrom": {"O263": 1.773, "O248": 1.816, "O267": 1.829, "O216": 1.889}, "bond_angles_degrees": [90.9, 99.6, 99.9, 103.9, 114.3, 143.1], "iao_charge": 1.37, "iao_charge_in_the_clean_stack": 1.36}], "distances_across_the_defect_angstrom": {"Al177–Al220": 3.24, "Si269–Al220": 3.7, "Si269–Al177": 4.03}, "new_bonds_angstrom": {"O191–Si205": 1.9, "Al231–O256": 2.16}, "broken_bonds_angstrom": {"Al178–O241": 2.46, "O219–Al222": 2.59}, "largest_move_of_a_host_atom_angstrom": {"within 5 Å": 0.5, "beyond": 0.49}, "included_correction_for_periodic_images_eV": 0.53}], "passivated_in_HSE06": [{"charge": "+1", "net_spin_moment_mu_B": 0, "atoms": [{"atom": "F276", "bonds_angstrom": {"Al177": 1.898, "Al220": 1.928, "Si269": 1.997}, "bond_angles_degrees": [98.7, 117.6, 143.6], "iao_charge": -0.46}], "new_bonds_angstrom": {"Al177–F276": 1.9, "Al220–F276": 1.93, "Si269–F276": 2.0}, "largest_move_of_a_host_atom_angstrom": {"within 5 Å": 0.33, "beyond": 0.15}, "included_correction_for_periodic_images_eV": 0.14, "near_atoms_angstrom": {"F276": [0.0, 0.0, 0.0], "Al177": [1.7, -0.84, 0.03], "Al220": [0.58, 1.84, 0.03], "Si269": [-1.97, -0.35, 0.03], "O180": [-1.92, 0.31, -1.41], "O242": [2.27, 0.82, -0.11], "O190": [1.29, -1.1, -1.86], "N4": [-1.75, -0.13, 1.84], "O204": [-1.11, 2.36, -0.1], "N8": [1.39, -0.96, 1.99], "O210": [-1.76, -1.95, -0.19], "Ga22": [0.09, 0.31, 2.62], "O236": [0.92, 1.65, -2.11], "N9": [0.58, 2.06, 2.0], "Si209": [1.26, 0.24, -2.89], "Al176": [-1.63, 0.68, -3.04], "O264": [2.74, -2.22, 0.02]}}], "higher_forms_with_the_passivant": {"charge +1": {"r²SCAN": [{"eV_higher": 0.56, "net_spin_moment_mu_B": 0, "new_bonds_angstrom": {"Al177–O227": 1.79, "O196–Al243": 1.88, "O217–Al222": 2.26, "Al220–F276": 1.82, "Si269–F276": 1.81}, "broken_bonds_angstrom": {"N8–Al177": 3.66, "O219–Al222": 2.56, "O227–Al243": 3.3, "Al246–O260": 2.65, "O274–Si275": 2.22}}]}}, "charges_tried_and_not_held_with_the_passivant": {"r²SCAN": {"0": "an electron lay in the stack's own empty states, wholly or in part"}}, "run_times": ["r²SCAN relaxation in our DFT code, 36 runs (274 to 276 atoms): 103 to 1,264 s each on 16 vCPUs (AMD EPYC, AMD EPYC 9755, Intel Xeon, Intel Xeon 6975P-C).", "search of the defect's forms with the learned potential PET-MAD, 6 runs (274 to 276 atoms): 313 to 425 s each on 16 vCPUs (AMD EPYC).", "r²SCAN single point with a search for lower states in our DFT code, 6 runs (274 to 276 atoms): 134 to 571 s each on 16 vCPUs (AMD EPYC, Intel Xeon).", "r²SCAN rough single points on the proposed forms in our DFT code, 10 runs (274 to 276 atoms): 78 to 246 s each on 16 vCPUs (AMD EPYC, AMD EPYC 9755, Intel Xeon).", "relaxations with a learned potential, and not DFT, 11 runs (274 to 276 atoms): 8 to 23 s each on one shared H100.", "HSE06 relaxation in our DFT code, 7 runs (274 to 276 atoms): 426 to 3,369 s each on 16 vCPUs (AMD EPYC, Intel Xeon, Intel Xeon 6975P-C).", "HSE06 single point with a search for lower states in our DFT code (275 atoms): 43 s on one H200.", "HSE06 relaxation in our DFT code, 3 runs (274 to 276 atoms): 425 to 1,067 s each on 32 vCPUs (AMD EPYC, Intel Xeon).", "HSE06 single point with a search for lower states in our DFT code, 3 runs (274 atoms): 795 to 1,785 s each on 32 vCPUs (AMD EPYC, Intel Xeon).", "HISS single point with a search for lower states in our DFT code, 3 runs (274 atoms): 834 to 2,533 s each on 32 vCPUs (AMD EPYC, Intel Xeon).", "HISS single point with a search for lower states in our DFT code, 2 runs (275 atoms): 71 to 75 s each on one H100.", "TASK single point with a search for lower states in our DFT code, 4 runs (274 to 275 atoms): 131 to 395 s each on 16 vCPUs (AMD EPYC, Intel Xeon).", "r²SCAN relaxation in our DFT code, 9 runs (275 atoms): 13 to 26 s each on one H100.", "r²SCAN single point with a search for lower states in our DFT code (275 atoms): 14 s on one H100.", "HSE06 relaxation in our DFT code, 2 runs (275 to 276 atoms): 22 to 54 s each on one H100.", "HSE06 single point with a search for lower states in our DFT code, 4 runs (275 to 276 atoms): 39 to 49 s each on one H100."]}